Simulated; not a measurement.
{"formula": "La3AsNS", "space_group": "P2_1/m", "property": "orbital make-up of the electronic states", "method": {"name": "r²SCAN+rVV10, with Löwdin's projections of the states", "program": "our DFT code", "known_error": "In our tests on 61 crystals, our DFT code and VASP agreed within 0.05 eV on a centre and 1 point on a share nine times in ten, but another choice of orbitals often changes a share by 10 to 60% of itself, and typically moves a centre by 0.1 eV, or by 0.3 for an early metal's d and 0.7 for a metal's p."}, "notes": ["Our DFT code projects the states on free atoms' orbitals, made orthogonal by Löwdin's method, and our own script averages over energy, so counts and shares are approximate.", "A shell's centre is the mean energy of the middle 80% of its filled states, over all its element's atoms, and its marks are the means around their 10% and 90% points. Its count includes its share of the bonds, so a formally empty shell has one too.", "What a shell has below the lowest energy that is counted, as in the 2s bands of N, O and F, is left out, so its count can be short.", "Energies are from the Fermi level, and states are counted down to −12 eV, or −17 for As 4s. A shell may have gaps between its marks, so its centre is a mean and needn't be a level. Weight in a distant band can pull a mark far out, and the centre too.", "Densities of states are of both spins, and are converged to about 5%, except beside narrow peaks and in dips. Those at the Fermi level are averaged over about 0.1 eV, so beside a steep edge they take in its tail.", "The rest of the states lies in shells that aren't named, such as most elements' outer s, or in no orbital, as between the atoms. Most metals' empty p shells aren't projected on, so their neighbours' counts and shares take in part of that weight.", "The d shell of La is wide enough to take in part of the neighbours' states, so its weight in the filled states and at the Fermi level can be too high.", "The f shell of La is empty in the free atom, so its count is mixed in from other states, and its weight in the filled states and at the Fermi level depends much on the projection."], "values": {"filled_shells": {"La 5d": {"electrons_per_atom": 1.7, "centre_eV": -2.98, "lower_mark_eV": -6.2, "upper_mark_eV": -0.8}, "La 4f": {"electrons_per_atom": 0.2, "centre_eV": -2.43, "lower_mark_eV": -4.5, "upper_mark_eV": -0.9}, "As 4s": {"electrons_per_atom": 1.5, "centre_eV": -10.34, "lower_mark_eV": -10.4, "upper_mark_eV": -10.1}, "As 4p": {"electrons_per_atom": 3.8, "centre_eV": -2.32, "lower_mark_eV": -3.3, "upper_mark_eV": -1.7}, "N 2p": {"electrons_per_atom": 3.8, "centre_eV": -2.71, "lower_mark_eV": -3.4, "upper_mark_eV": -1.8}, "S 3p": {"electrons_per_atom": 4.6, "centre_eV": -4.43, "lower_mark_eV": -4.9, "upper_mark_eV": -3.4}}, "states_at_the_fermi_level_per_eV_per_atom": 0.36, "mean_states_per_eV_per_atom_in_ranges_from_the_fermi_level": {"−1.5 to 0 eV": 0.13, "−0.3 to 0 eV": 0.32, "0 to 0.3 eV": 0.34, "0 to 1.5 eV": 0.7}, "shares_at_the_fermi_level_percent": {"La 5d": 67, "La 4f": 9, "N 2p": 4, "As 4p": 4, "S 3p": 2, "the rest": 14}, "states_at_the_fermi_level_per_eV_per_atom_of_its_element": {"La 5d": 0.49, "La 4f": 0.063, "As 4s": 0.003, "As 4p": 0.078, "N 2p": 0.094, "S 3p": 0.054}}, "structure": {"cell": {"a": 8.645, "b": 4.15, "c": 9.322, "beta": 101.08}, "sites": [["La", "2e", 0.0849, 0.25, 0.3247], ["La", "2e", 0.3239, 0.25, 0.9857], ["La", "2e", 0.597, 0.25, 0.3465], ["As", "2e", 0.676, 0.25, 0.7054], ["N", "2e", 0.5927, 0.25, 0.105], ["S", "2e", 0.1503, 0.25, 0.643]], "relaxed_in": "r²SCAN+rVV10", "starting_structure": "a calculated one from the Alexandria database"}, "ground_state": {"method": "r²SCAN+rVV10", "program": "our DFT code", "energy_above_hull_meV_per_atom": 126, "magnetic_order": "none"}, "notes_on_the_results": {"notes": ["Within 1.5 eV of the Fermi level the density of states, per eV and atom and averaged over about 0.1 eV, is highest (2.42) at the upper end of that range. Unaveraged, it is under 0.002, as in a gap or a very light band, from about −1.33 to −0.88 eV."]}, "run_times": {"this_property": ["Our DFT code, r²SCAN+rVV10 single point with density of states (12 atoms, 180 k-points, 896-point k-mesh for the density of states): 58 s on 16 vCPUs (Intel Xeon)."]}}